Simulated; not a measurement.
{"formula": "MgPd2Ag6", "space_group": "C2/m", "property": "Bader charges", "method": {"name": "r²SCAN, with Bader's analysis of the density", "program": "our DFT code", "known_error": "In our tests on over 100 crystals, our DFT code's and VASP's mean charges of an element differed by 0.01 e in the median, and by about 0.3 e at most, in perchlorates, where our DFT code's match a calculation with all the electrons."}, "notes": ["Sites are numbered by element in the order of the structure's list, and are given only where an element's atoms differ by 0.05 e or more.", "A Bader charge is not an oxidation state: in a salt it's usually smaller, and in an alloy it also counts how the atoms share the space.", "Our own script averages the atoms' charges, and gives any maximum of the density on a bond between two like atoms of a non-metal or metalloid to those atoms.", "Electrons between the atoms, as in an electride, count as an atom's unless the density has a maximum there."], "values": {"mean_charges_e": {"Mg": 1.59, "Pd": -0.51, "Ag": -0.09}, "charges_of_unlike_sites_e": {"Ag1": -0.04, "Ag2": -0.06, "Ag3": -0.18}, "mean_basin_volumes_Å3": {"Mg": 5.8, "Pd": 19.3, "Ag": 17.6}}, "structure": {"cell": {"a": 12.412, "b": 3.981, "c": 6.4, "beta": 108.69}, "sites": [["Mg", "2a", 0, 0, 0], ["Pd", "4i", 0.4474, 0, 0.6768], ["Ag", "4i", 0.1089, 0, 0.661], ["Ag", "4i", 0.223, 0, 0.3356], ["Ag", "4i", 0.3341, 0, 0.9993]], "relaxed_in": "r²SCAN", "starting_structure": "a calculated one from the Alexandria database"}, "ground_state": {"method": "r²SCAN", "program": "our DFT code", "energy_above_hull_meV_per_atom": 35, "magnetic_order": "none"}, "run_times": {"this_property": ["Our DFT code, r²SCAN single point with Bader charges (9 atoms, 640 k-points): 14 s on 16 vCPUs (AMD EPYC)."]}}